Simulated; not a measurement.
{"formula": "K7BaY2B15O30", "space_group": "R32", "property": "point defect", "of": {"defect": "Ni on Y's site"}, "method": {"name": "r²SCAN supercell at one k-point, searched from several starting structures in PBEsol, corrected for its size, and set against HSE06's band edges", "program": "VASP 6.6.1, with our DFT code for the band edges and the permittivity, and pydefect 0.10.1 for the correction", "known_error": "Twenty-nine levels of Ti to Cu, nearly all in tetrahedral semiconductors, were 0.2 eV from measured ones on average, but both in gaps of over 3.5 eV were 0.8 too high; formation energies were 0.5 eV off for Schottky and Frenkel pairs, nearly all in halides, and a like calculation of neutral oxygen vacancies was 0.8 eV off."}, "notes": ["Charges from +1 to −3 were calculated, in a supercell of 110 atoms whose images lie 13.0 Å apart. There, at one mean-value k-point, away from Γ, VASP relaxed 21 defect structures with PBEsol, and then, with r²SCAN, the best at each charge that the defect held. A relaxation stops, often at its first step in the second functional, once it is predicted to gain under 4 meV more in the first or 8 meV in the second, and that gain is counted. One that runs out of steps may have up to 50 meV left. The size correction (after Kumagai and Oba) uses a static permittivity of 6.3 to 7.7 by axis.", "Only the nearest neighbours are listed, so longer bonds may be left out.", "The remaining notes are on the crystal's structure and ground state.", "The gap in r²SCAN is typically 20 to 30% too narrow, by our tests."], "caution": "Some of these results are doubtful; see the notes after them.", "structure": {"cell": {"a": 13.005, "c": 15.849}, "sites": [["K", "3a", 0, 0, 0], ["K", "9d", 0.4888, 0, 0], ["K", "9e", 0.4656, 0, 0.5], ["Ba", "3b", 0, 0, 0.5], ["Y", "6c", 0, 0, 0.2685], ["B", "9d", 0.7484, 0, 0], ["B", "18f", 0.0795, 0.544, 0.2874], ["B", "18f", 0.1006, 0.8711, 0.1297], ["O", "18f", 0.005, 0.8167, 0.0756], ["O", "18f", 0.0082, 0.4746, 0.2203], ["O", "18f", 0.0364, 0.5974, 0.3406], ["O", "18f", 0.0367, 0.1455, 0.6314], ["O", "18f", 0.0639, 0.1671, 0.1955]], "relaxed_in": "r²SCAN", "starting_structure": "a measured one from the Crystallography Open Database"}, "values": {"stable_charges": null, "transition_levels": null, "formation_energy_with_fermi_level_at_valence_band_top_eV": null, "formation_energy_with_fermi_level_in_mid_gap_eV": null}, "ground_state": {"method": "r²SCAN", "program": "our DFT code", "energy_above_hull_meV_per_atom": 4, "magnetic_order": "none"}, "notes_on_the_results": {"notes": ["The band edges are HSE06's, by our DFT code, 6.2 eV apart. Aligned by the mean electrostatic potential, HSE06's valence-band top lies 0.85 eV below r²SCAN's, and its conduction-band bottom 0.33 eV above r²SCAN's, whose gap is 5.00 eV with the supercell's settings. Unless it is said below, a deep level stays put while those edges move, so its depth changes by that edge's shift.", "The defect's levels aren't settled, since at a charge of +1, 0, −2 and −3 a run didn't finish or didn't settle.", "The study goes on without counting those runs of the defect, so none of the numbers below is settled. That leaves no calculated state at a charge of −2 and −3, though one there may be stable. It may lie far lower, so any formation energy below may be far too high, and any charge beyond those that were calculated is a guess. As the Fermi level rises through the gap, the defect's charge goes from +1 to 0, then −1. (+1/0) lies 1.26 eV above the valence-band top and 4.92 eV below the conduction-band bottom. (0/−1) lies 1.95 eV above the valence-band top and 4.23 eV below the conduction-band bottom.", "At a charge of −1, with two unpaired electrons and 88% of the atoms' spin on one Ni, it has 6 O at 2.09 to 2.26 Å, where Y had 6 O at 2.22 to 2.33 Å. At a charge of 0, with one unpaired electron and 77% of the atoms' spin on one Ni, it has 6 O at 1.94 to 2.37 Å, where Y had 6 O at 2.22 to 2.33 Å. At a charge of +1, it has 6 O at 1.93 to 2.06 Å, where Y had 6 O at 2.22 to 2.33 Å.", "Formation energy, not settled: 1.53 eV with the Fermi level in mid-gap (1.41 eV at the valence-band top and −1.56 eV at the conduction-band bottom), under the conditions of growth that favour the defect most, with chemical potentials, counted from the elements at 0 K, of −1.23 eV for Ni and −8.46 eV for Y, in equilibrium with O₂ gas at 1000 K and 1 bar, solid YBO₃ from the Materials Project, solid KBaY(BO₃)₂ from the Materials Project, solid NiO from the Materials Project and solid KBaB₅O₉ from the Materials Project. Where the energy is below zero, the defect would form until it had moved the Fermi level. These energies put the crystal 4 meV per atom above its competing phases of other formulas, which is within the functional's error, so it is taken as level with them, which narrows the chemical potentials' range or fixes them.", "At a charge of 0 the defect can capture an electron from the conduction-band bottom, which frees 4.23 eV. Its luminescence isn't settled, since its levels aren't, so these numbers are only for information. The atoms then move, by 4.1 amu^½ Å in mass-weighted distance, and give 1.23 eV to phonons, so the emission peaks at 3.00 eV. Of that relaxation, 0.48 eV is the correction for the cell's size, mostly for the ions' polarisation beyond it. The motion and its forces are only those within the cell. By the forces that set off that motion, the phonons' mean energy is 100 meV, and so the Huang–Rhys factor is 12. That makes the band 0.83 eV wide at half its height in the cold, and 0.84 eV at 300 K. The two states' parabolas cross 1.8 eV up, which is the classical barrier to capture without light. Any error in HSE06's gap passes into these energies.", "At a charge of +1, 0, −1, −2 and −3 at least one starting structure didn't settle, or rearranged the whole cell, and is left out. Where Ni has a partly filled d or f shell, its levels are less sure, since r²SCAN misplaces such a shell."]}, "run_times": {"this_property": ["Our DFT code, r²SCAN single point (55 atoms, 3×3×3 k-mesh): 13 s on 16 vCPUs (Intel Xeon).", "Our DFT code, HSE06 single point (55 atoms, 2×2×2 k-mesh): 1.7 min on 16 vCPUs (AMD EPYC).", "Our DFT code, r²SCAN single point with band energies (55 atoms, 32 k-points, bands at 4 k-points): 26 s on 16 vCPUs (Intel Xeon).", "Our DFT code, r²SCAN DFPT Γ-point phonons, permittivity and Born charges with their ground state (55 atoms, 3×3×3 k-mesh, further k-points of its own for the field's response): 8.7 min on 16 vCPUs (Intel Xeon).", "pydefect, finite-size charge corrections, 11 runs: 2 to 3 s each on 4 vCPUs, summing to 24 s.", "Its runs, timed or not, include those on the perfect crystal, and any on an element, but not those behind its hull of competing phases."]}}